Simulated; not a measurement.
{"formula": "Ca2WO5", "space_group": "P2_1/c", "property": "phonon spectrum", "method": {"name": "harmonic phonons by finite displacements in r²SCAN", "program": "Our DFT code for the forces and phonopy 4.13 for the interpolation, with our own scripts for the force constants and sums", "known_error": "In our tests of r²SCAN, 11 of 136 crystals with a measured structure had an imaginary mode, and in 7 crystals whose lowest mode was at 20i to 73i cm⁻¹, VASP's lay within 9 cm⁻¹ of it."}, "notes": ["The force constants are from frozen waves at 8 distinct wavevectors, on a superlattice that is at least 10 Å across.", "The LO–TO splitting is from Born charges and ε∞ found by perturbation theory in our DFT code with r²SCAN.", "The zone's boundary is listed only where a wave doubles the cell.", "The dispersion's lines are in the reciprocal axes of the conventional cell, and run from Γ up to the wave that doubles the primitive cell. A point with * is interpolated, which is least sure for the lowest branches, and can make a real mode imaginary. At ζ = 0 the longitudinal modes have their shift for that direction. Only the lowest and the highest modes are listed, and … stands for the rest.", "A negative frequency is an imaginary one.", "Wavevectors q are in the reciprocal axes of the conventional cell.", "The values leave out spin–orbit coupling.", "The remaining notes are on the crystal's structure and ground state.", "In a wide-gap oxide of Ti, V, Nb, Ta, Mo or W, the gap in r²SCAN is typically 0 to 15% below the measured edge of absorption, by our tests."], "caution": "Some of these results are doubtful; see the notes after them.", "structure": {"cell": {"a": 7.435, "b": 5.285, "c": 11.062, "beta": 109.11}, "sites": [["Ca", "4e", 0.1542, 0.0812, 0.3137], ["Ca", "4e", 0.3406, 0.5103, 0.1292], ["W", "2a", 0, 0, 0], ["W", "2b", 0.5, 0, 0], ["O", "4e", 0.0055, 0.229, 0.6126], ["O", "4e", 0.1139, 0.7033, 0.6457], ["O", "4e", 0.2511, 0.1277, 0.0003], ["O", "4e", 0.3929, 0.6926, 0.9276], ["O", "4e", 0.4438, 0.1538, 0.8332]], "relaxed_in": "r²SCAN", "starting_structure": "a calculated one from the Materials Project"}, "values": {"has_imaginary_modes": true, "most_imaginary_frequency_cm-1": -103, "most_imaginary_at": "Γ", "highest_frequency_cm-1": 876, "optical_frequencies_at_gamma_cm-1": [-103, -80, 76, 87, 105, 106, 109, 116, 116, 124, 133, 143, 150, 153, 155, 177, 182, 187, 190, 191, 192, 198, 199, 206, 207, 212, 214, 216, 221, 228, 231, 234, 237, 248, 250, 253, 255, 260, 264, 264, 277, 278, 279, 285, 286, 289, 296, 297, 308, 316, 319, 322, 323, 333, 337, 344, 370, 383, 387, 389, 404, 410, 423, 435, 440, 446, 448, 454, 464, 480, 491, 508, 513, 537, 539, 563, 592, 603, 608, 623, 629, 634, 634, 644, 652, 657, 689, 700, 760, 816, 820, 875, 875], "frequencies_at_zone_boundary_cm-1": {"q = (0, 0, 1/2)": [-89, -89, 42, 42, 52, 52, 89, 89, 99, 99, 115, 115, 140, 140, 148, 148, 159, 159, 173, 173, 183, 183, 192, 192, 200, 200, 204, 204, 217, 217, 219, 219, 228, 228, 240, 240, 247, 247, 256, 256, 264, 264, 269, 269, 280, 280, 285, 285, 292, 292, 312, 312, 318, 318, 326, 326, 339, 339, 360, 360, 393, 393, 411, 411, 417, 417, 437, 437, 452, 452, 467, 467, 484, 484, 507, 507, 550, 550, 595, 595, 611, 611, 620, 620, 634, 634, 652, 652, 695, 695, 767, 767, 818, 818, 875, 875], "q = (0, 1/2, 1/2)": [-82, -82, 63, 63, 86, 86, 95, 95, 124, 124, 125, 125, 129, 129, 155, 155, 157, 157, 164, 164, 169, 169, 182, 182, 189, 189, 202, 202, 211, 211, 218, 218, 234, 234, 237, 237, 251, 251, 259, 259, 261, 261, 262, 262, 280, 280, 284, 284, 297, 297, 312, 312, 324, 324, 333, 333, 350, 350, 367, 367, 383, 383, 409, 409, 423, 423, 445, 445, 458, 458, 470, 470, 481, 481, 498, 498, 553, 553, 598, 598, 608, 608, 613, 613, 640, 640, 671, 671, 697, 697, 737, 737, 826, 826, 873, 873], "q = (0, 1/2, 0)": [-82, -82, 65, 65, 84, 84, 100, 100, 118, 118, 131, 131, 140, 140, 151, 151, 153, 153, 160, 160, 175, 175, 182, 182, 197, 197, 204, 204, 209, 209, 213, 213, 226, 226, 227, 227, 246, 246, 256, 256, 261, 261, 271, 271, 280, 280, 288, 288, 301, 301, 310, 310, 327, 327, 341, 341, 349, 349, 368, 368, 385, 385, 408, 408, 414, 414, 449, 449, 462, 462, 471, 471, 478, 478, 492, 492, 559, 559, 598, 598, 609, 609, 614, 614, 639, 639, 671, 671, 697, 697, 736, 736, 826, 826, 873, 873], "q = (1/2, 0, 1/2)": [65, 65, 79, 79, 88, 88, 98, 98, 116, 116, 136, 136, 146, 146, 149, 149, 163, 163, 179, 179, 182, 182, 192, 192, 205, 205, 209, 209, 213, 213, 219, 219, 228, 228, 237, 237, 251, 251, 256, 256, 267, 267, 274, 274, 281, 281, 285, 285, 299, 299, 308, 308, 319, 319, 328, 328, 340, 340, 353, 353, 398, 398, 416, 416, 432, 432, 436, 436, 438, 438, 456, 456, 486, 486, 505, 505, 557, 557, 596, 596, 608, 608, 629, 629, 648, 648, 666, 666, 707, 707, 737, 737, 852, 852, 852, 852], "q = (1/2, 0, 0)": [66, 69, 71, 75, 86, 92, 92, 98, 121, 124, 125, 143, 145, 146, 147, 161, 162, 165, 170, 181, 183, 187, 190, 191, 201, 207, 214, 214, 214, 215, 219, 219, 232, 233, 235, 242, 245, 246, 246, 249, 256, 269, 272, 275, 280, 284, 284, 287, 297, 299, 308, 308, 312, 319, 324, 329, 335, 342, 352, 389, 391, 407, 408, 413, 429, 432, 432, 434, 436, 440, 454, 469, 478, 489, 502, 505, 538, 561, 601, 605, 607, 612, 626, 630, 644, 652, 660, 682, 683, 719, 735, 740, 850, 852, 852, 853], "q = (1/2, 1/2, 1/2)": [85, 85, 88, 88, 101, 101, 108, 108, 117, 117, 122, 122, 136, 136, 138, 138, 155, 155, 169, 169, 185, 185, 189, 189, 200, 200, 201, 201, 224, 224, 231, 231, 232, 232, 240, 240, 244, 244, 256, 256, 257, 257, 269, 269, 276, 276, 283, 283, 298, 298, 303, 303, 329, 329, 331, 331, 363, 363, 372, 372, 401, 401, 401, 401, 430, 430, 433, 433, 456, 456, 463, 463, 478, 478, 490, 490, 558, 558, 588, 588, 621, 621, 640, 640, 666, 666, 680, 680, 690, 690, 708, 708, 848, 848, 855, 855], "q = (1/2, 1/2, 0)": [88, 88, 94, 94, 97, 97, 108, 108, 115, 115, 124, 124, 136, 136, 142, 142, 147, 147, 172, 172, 175, 175, 188, 188, 205, 205, 212, 212, 213, 213, 227, 227, 233, 233, 244, 244, 245, 245, 252, 252, 263, 263, 265, 265, 277, 277, 293, 293, 297, 297, 300, 300, 324, 324, 336, 336, 362, 362, 367, 367, 402, 402, 407, 407, 419, 419, 438, 438, 454, 454, 468, 468, 475, 475, 490, 490, 559, 559, 594, 594, 615, 615, 638, 638, 666, 666, 680, 680, 690, 690, 710, 710, 848, 848, 855, 855]}, "dispersion_cm-1": {"(ζ, 0, 0)": {"ζ = 0": [-80, 0, 0, 0, 76, 80, 87, 105, 106, 115, 116, 124, 133, 143, 145, 150, 153, "…", 769, 816, 820, 875, 875], "ζ = 1/4*": [34, 38, 71, 74, 80, 89, 90, 101, 104, 114, 120, 123, 136, 145, 151, "…", 754, 827, 831, 869, 871], "ζ = 1/2": [66, 69, 71, 75, 86, 92, 92, 98, 121, 124, 125, 143, 145, 146, 147, "…", 740, 850, 852, 852, 853]}, "(0, ζ, 0)": {"ζ = 0": [-103, -80, 0, 0, 0, 76, 88, 106, 106, 109, 116, 117, 124, 133, 146, 150, 153, "…", 804, 816, 820, 875, 875], "ζ = 1/4*": [-90, -78, 48, 56, 82, 92, 99, 100, 106, 107, 118, 130, 132, 136, 139, "…", 771, 821, 831, 873, 874], "ζ = 1/2": [-82, -82, 65, 65, 84, 84, 100, 100, 118, 118, 131, 131, 140, 140, 151, 151, 153, 153, 160, 160, 175, 175, 182, 182, 197, 197, 204, 204, 209, 209, "…", 671, 671, 697, 697, 736, 736, 826, 826, 873, 873]}, "(0, 0, ζ)": {"ζ = 0": [-103, -80, 0, 0, 0, 76, 87, 105, 106, 109, 116, 116, 124, 133, 143, 150, 153, 155, "…", 773, 816, 820, 875, 875], "ζ = 1/4*": [-98, -82, 23, 23, 50, 66, 76, 97, 104, 107, 115, 121, 133, 139, 144, "…", 771, 817, 819, 875, 875], "ζ = 1/2": [-89, -89, 42, 42, 52, 52, 89, 89, 99, 99, 115, 115, 141, 141, 148, 148, 159, 159, 173, 173, 183, 183, 192, 192, 200, 200, 204, 204, 217, 217, "…", 652, 652, 695, 695, 767, 767, 818, 818, 875, 875]}}, "density_of_states": {"bin_width_cm-1": 50, "percent_of_modes": [1, 6, 8, 11, 13, 13, 8, 5, 7, 7, 2, 3, 6, 4, 2, 0, 2, 2], "percent_imaginary": 0.7}, "mean_frequency_cm-1": null, "zero_point_energy_meV_per_atom": null, "vibrational_entropy_J_per_K_mol_atoms": null, "isochoric_heat_capacity_J_per_K_mol_atoms": null}, "ground_state": {"method": "r²SCAN", "program": "our DFT code", "energy_above_hull_meV_per_atom": 41, "magnetic_order": "none"}, "notes_on_the_results": {"notes": ["There are imaginary modes at 4 of the 8 wavevectors that were calculated. The lowest calculated mode is 103i cm⁻¹ at Γ. It has 48% of its kinetic energy on W, 41% on O and 11% on Ca, and moves the atoms mostly along a. O moves furthest. So the crystal would distort at 0 K, unless zero-point motion prevents it. Heat can make such a structure stable, which harmonic phonons can't show.", "The optical frequencies at Γ are without the shift of the longitudinal modes, which takes none above the highest.", "The sums over the modes don't count as values, since they need every mode to be real. With every imaginary mode, which is 0.7% of all, taken as a real one of the same size, the sums over the zone give a mean frequency of 350 cm⁻¹, a zero-point energy of 65.1 meV per atom, and at 298 K an entropy of 20.0 and a heat capacity of 19.3 J/(K·mol of atoms). The lowest gap in the spectrum runs from 513 to 537 cm⁻¹.", "The remaining notes are on the crystal's structure and ground state.", "Learned potentials relaxed some other structures of this formula and put them higher, and DFT didn't calculate them, so one may still be lower."]}, "run_times": {"this_property": ["Our DFT code, r²SCAN single point, 228 runs: from 17 s (32 atoms, 64 k-points) to 94 s (64 atoms, 32 k-points) on 16 vCPUs (AMD EPYC), summing to 3.0 h.", "Our DFT code, r²SCAN DFPT permittivity and Born charges with their ground state (32 atoms, 24 k-points, further k-points of its own for the field's response): 62 s on 16 vCPUs (AMD EPYC).", "phonopy, phonon spectrum and thermal properties from given force constants (32 atoms): 12 s on 4 vCPUs (AMD EPYC).", "phonopy, phonon density of states from given force constants (32 atoms): 5 s on 4 vCPUs (AMD EPYC).", "phonopy, phonon dispersion from given force constants (32 atoms): 2 s on 4 vCPUs (AMD EPYC).", "Together these used 49 vCPU-hours."]}}